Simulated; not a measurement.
{"formula": "LaRhGe", "space_group": "P2_1/c", "property": "plasma frequency and Fermi velocity", "method": {"name": "r²SCAN", "program": "The DFT code and BoltzTraP2 26.3.1", "known_error": "In our tests on 28 metals, its plasma frequencies missed the measured ones by 13% in the median and were mostly too high, most of all in the magnets Fe and FeSn, at 1.7 and 2.6 times the measured."}, "notes": ["BoltzTraP2 interpolated the bands from 1623 irreducible k-points. The sums over the Fermi surface are at 300 K, without spin–orbit coupling. The plasma frequency is Drude's, unscreened. All electrons are taken to have one mean free path λ, which isn't calculated. Correlations that make electrons heavier are left out."], "structure": {"cell": {"a": 6.136, "b": 6.447, "c": 7.915, "beta": 122.97}, "sites": [["La", "4e", 0.2136, 0.1363, 0.4143], ["Rh", "4e", 0.3601, 0.6055, 0.3146], ["Ge", "4e", 0.2525, 0.6227, 0.5712]], "relaxed_in": "r²SCAN", "starting_structure": "a calculated one from the Alexandria database"}, "values": {"plasma_frequency_eV": 1.97, "rms_fermi_velocity_1e5_m_per_s": 3.45, "resistivity_times_mean_free_path_1e-16_ohm_m2": 46.5, "lowest_plasma_frequency_eV": 1.7, "highest_plasma_frequency_eV": 2.39, "resistivity_times_mean_free_path_along_best_axis_1e-16_ohm_m2": 33.4, "resistivity_times_mean_free_path_along_worst_axis_1e-16_ohm_m2": 61.9}, "ground_state": {"method": "r²SCAN", "program": "dft", "energy_above_hull_meV_per_atom": 0, "magnetic_order": "none"}, "notes_on_the_results": {"notes": ["The plasma frequency is 2.39 eV at 10° from a, 1.75 along b and 1.70 at 10° from the normal to the ab plane, with a root mean square of 1.97. On their own k-mesh, these sums have 0.27 states per eV and atom at the Fermi level.", "The resistivity times λ is 33.4 × 10⁻¹⁶ Ω m² at 18° from a, 54.1 along b and 61.9 at 18° from the normal to the ab plane, with a harmonic mean of 46.5."]}, "run_times": {"this_property": ["r²SCAN single point with band energies, 8 runs (12 atoms, 180 k-points): from 20 s (bands at 87 k-points) to 44 s (bands at 812 k-points) on 16 vCPUs (AMD EPYC), summing to 4.0 min.", "BoltzTraP2, band interpolation and Boltzmann transport, 4 runs (12 atoms, 4 bands): from 2 s (87 irreducible k-points) to 10 s (1,623 irreducible k-points) on 4 vCPUs (AMD EPYC), summing to 17 s.", "Together these used 65 vCPU-minutes."]}}